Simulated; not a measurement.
{"formula": "AcNiGa2", "space_group": "Cmmm", "property": "orbital make-up of the electronic states", "method": {"name": "r²SCAN, with Löwdin's projections of the states", "program": "our DFT code", "known_error": "In our tests on 61 crystals, our DFT code and VASP agreed within 0.05 eV on a centre and 1 point on a share nine times in ten, but another choice of orbitals often changes a share by 10 to 60% of itself, and typically moves a centre by 0.1 eV, or by 0.3 for an early metal's d and 0.7 for a metal's p."}, "notes": ["Our DFT code projects the states on free atoms' orbitals, made orthogonal by Löwdin's method, and our own script averages over energy, so counts and shares are approximate.", "A shell's centre is the mean energy of the middle 80% of its filled states, over all its element's atoms, and its marks are the means around their 10% and 90% points. Its count includes its share of the bonds, so a formally empty shell has one too.", "Energies are from the Fermi level, and states are counted down to −12 eV, or −17 for Ac 6d, Ga 4s and Ga 4p. A shell may have gaps between its marks, so its centre is a mean and needn't be a level. Weight in a distant band can pull a mark far out, and the centre too.", "Densities of states are of both spins, and are converged to about 5%, except beside narrow peaks and in dips. Those at the Fermi level are averaged over about 0.1 eV, so beside a steep edge they take in its tail.", "The rest of the states lies in shells that aren't named, such as most elements' outer s, or in no orbital, as between the atoms. Most metals' empty p shells aren't projected on, so their neighbours' counts and shares take in part of that weight.", "The d shell of Ac is wide enough to take in part of the neighbours' states, so its weight in the filled states and at the Fermi level can be too high.", "The f shell of Ac is empty in the free atom, so its count is mixed in from other states, and its weight in the filled states and at the Fermi level depends much on the projection.", "The values leave out spin–orbit coupling."], "caution": "The crystal's structure or ground state is in some doubt; see the notes after the results.", "structure": {"cell": {"a": 4.312, "b": 17.885, "c": 4.382}, "sites": [["Ac", "4i", 0, 0.3585, 0], ["Ni", "4j", 0, 0.0691, 0.5], ["Ga", "2a", 0, 0, 0], ["Ga", "2c", 0.5, 0, 0.5], ["Ga", "4j", 0, 0.2091, 0.5]], "relaxed_in": "r²SCAN", "starting_structure": "a calculated one from the Alexandria database"}, "values": {"filled_shells": {"Ac 6d": {"electrons_per_atom": 2.2, "centre_eV": -2.58, "lower_mark_eV": -7.1, "upper_mark_eV": -0.3}, "Ac 5f": {"electrons_per_atom": 0.4, "centre_eV": -2.65, "lower_mark_eV": -6.6, "upper_mark_eV": -0.4}, "Ni 3d": {"electrons_per_atom": 8.8, "centre_eV": -1.89, "lower_mark_eV": -3.0, "upper_mark_eV": -1.0}, "Ga 4s": {"electrons_per_atom": 1.1, "centre_eV": -6.39, "lower_mark_eV": -8.6, "upper_mark_eV": -3.1}, "Ga 4p": {"electrons_per_atom": 2.2, "centre_eV": -2.62, "lower_mark_eV": -8.9, "upper_mark_eV": -0.4}}, "states_at_the_fermi_level_per_eV_per_atom": 0.68, "mean_states_per_eV_per_atom_in_ranges_from_the_fermi_level": {"−1.5 to 0 eV": 0.89, "−0.3 to 0 eV": 0.64, "0 to 0.3 eV": 0.62, "0 to 1.5 eV": 0.46}, "shares_at_the_fermi_level_percent": {"Ga 4p": 41, "Ac 6d": 30, "Ni 3d": 19, "Ac 5f": 4, "Ga 4s": 2, "the rest": 5}, "states_at_the_fermi_level_per_eV_per_atom_of_its_element": {"Ac 6d": 0.81, "Ac 5f": 0.11, "Ni 3d": 0.51, "Ga 4s": 0.02, "Ga 4p": 0.56}}, "ground_state": {"method": "r²SCAN", "program": "our DFT code", "energy_above_hull_meV_per_atom": 14, "magnetic_order": "none"}, "notes_on_the_results": {"notes": ["Within 1.5 eV of the Fermi level the density of states, per eV and atom and averaged over about 0.1 eV, is highest (2.19) at the lower end of that range. Within 1.5 eV of the Fermi level it is lowest (0.22) at +1.40 eV.", "The remaining notes are on the crystal's structure and ground state.", "Learned potentials relaxed some other structures of this formula and put them higher, and DFT didn't calculate them, so one may still be lower."]}, "run_times": {"this_property": ["Our DFT code, r²SCAN single point with density of states (8 atoms, 648 k-points, 3,840-point k-mesh for the density of states): 99 s on 16 vCPUs (Intel Xeon)."]}}